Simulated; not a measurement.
{"formula": "Rb2Hg2SnTe4", "space_group": "C2/m", "property": "point defect", "of": {"defect": "interstitial H"}, "method": {"name": "HSE06 supercell at one k-point, with the atoms held where r²SCAN+rVV10 left them after a search in PBEsol, and corrected for its size", "program": "VASP 6.6.1, with our DFT code for the band gap and the permittivities, and pydefect 0.10.1 for the correction"}, "notes": ["Charges from +1 to −1 were calculated, in a supercell of 54 atoms whose images lie 12.1 Å apart. There, at one mean-value k-point, away from Γ, VASP relaxed 13 defect structures with PBEsol, and then, with r²SCAN+rVV10, the best at each charge that the defect held. A relaxation stops, often at its first step in the second functional, once it is predicted to gain under 4 meV more in the first or 8 meV in the second, and that gain is counted. One that runs out of steps may have up to 50 meV left. The size correction (after Kumagai and Oba) uses a static permittivity of 11 to 76 by axis.", "Only its likeliest places were calculated, so a lower one may have been missed. Only the nearest neighbours are listed, so longer bonds may be left out."], "caution": "Some of these results are doubtful; see the notes after them.", "structure": {"cell": {"a": 17.044, "b": 4.646, "c": 8.559, "beta": 109.46}, "sites": [["Rb", "4i", 0.1297, 0, 0.5712], ["Hg", "4i", 0.334, 0, 0.0225], ["Sn", "2a", 0, 0, 0], ["Te", "4i", 0.2006, 0, 0.1894], ["Te", "4i", 0.4922, 0, 0.2533]], "relaxed_in": "r²SCAN+rVV10", "starting_structure": "a calculated one from the Alexandria database"}, "values": {"host_band_gap_eV": 0.75, "stable_charges": [1, -1], "further_charges_may_be_stable": true, "transition_levels": [{"charges": "+1/-1", "above_valence_band_eV": 0.71, "below_conduction_band_eV": 0.03}]}, "ground_state": {"method": "r²SCAN+rVV10", "program": "our DFT code", "energy_above_hull_meV_per_atom": 28, "magnetic_order": "none"}, "notes_on_the_results": {"notes": ["VASP then ran HSE06 on two of the defect's structures and on the perfect cell, with the atoms held. Those are the states that were stable in r²SCAN or might become so, and the hybrid hasn't tested any other charge. The valence-band top is the perfect cell's highest level, moved by r²SCAN's step from its k-point to the true top, and the gap of 0.7 eV is HSE06's by our DFT code. These values leave out spin–orbit coupling, which hardly changes the ground state's gap.", "As the Fermi level rises through the gap, the defect's charge goes from +1 to −1. (+1/−1) lies 0.71 eV above the valence-band top and 0.03 eV below the conduction-band bottom. It takes more than one electron at once, but there the charge 0 lies 0.03 eV higher by a hydrogen-like estimate, so near that a negative U isn't shown.", "Counting from the valence-band top, the study from r²SCAN+rVV10's energies, in the same gap, has (+1/−1) at 0.58 eV.", "At a charge of +1, it has 1 Te at 1.69 Å. At a charge of −1, it has 1 Te at 1.75 Å.", "The level (+1/−1) lies so near the conduction-band bottom that the charge −1 may not be stable.", "The remaining notes are on the crystal's structure and ground state.", "In r²SCAN+rVV10, a gap as narrow as this crystal's is often half the real one, or less."], "on_the_method": {"known_error": "This sort of defect wasn't checked systematically, but donors' levels deeper than 0.1 eV were 0.3 eV from measured ones on average, and anion vacancies' 0.5 eV."}}, "run_times": {"this_property": ["Our DFT code, r²SCAN single point, 2 runs (9 atoms): 14 s (36 k-points) and 34 s (135 k-points) on 4 vCPUs (Intel Xeon).", "Our DFT code, r²SCAN single point with band energies, 2 runs (9 atoms, 80 k-points): 13 s (bands at 63 k-points) and 17 s (bands at 142 k-points) on 16 vCPUs (Intel Xeon).", "Our DFT code, r²SCAN single point with band energies, 2 runs (9 atoms, 80 k-points): 36 s (bands at 4 k-points) and 46 s (bands at 30 k-points) on 4 vCPUs (Intel Xeon).", "Our DFT code, HSE06 single point with band energies (9 atoms, 72 k-points, bands at 7 k-points): 3.4 min on 32 vCPUs (Intel Xeon).", "Our DFT code, r²SCAN DFPT Γ-point phonons, permittivity and Born charges with their ground state (9 atoms, 80 k-points, 640-point k-mesh for the density and further k-points of its own for the field's response): 5.3 min on 16 vCPUs (Intel Xeon).", "Our DFT code, r²SCAN DFPT Γ-point phonons with their ground state (9 atoms, 288 k-points): 3.2 min on 16 vCPUs (Intel Xeon).", "pydefect, finite-size charge corrections, 15 runs: 2 to 3 s each on 4 vCPUs (AMD EPYC), summing to 37 s.", "Its runs, timed or not, include those on the perfect crystal, and the semilocal search for the defect's structures."]}}